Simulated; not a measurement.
{"formula": "Ba3Fe2O5Br2", "space_group": "I2_13", "property": "electric field gradients and quadrupole couplings", "method": {"name": "r²SCAN+U (U = 2.5 eV on Fe)", "program": "dft", "known_error": "In our tests on 74 crystals, none a known magnet or with a U, 83 quadrupole couplings lay typically 10% from the measured ones, but small ones can be far off, and in four salts with nearly degenerate d orbitals Fe's Mössbauer splittings were mostly 1.6 to 3 times too large."}, "notes": ["The gradients are for atoms at rest. Vzz is the tensor's principal value of largest size. A coupling is the size of eQVzz/h, for the isotope's tabulated quadrupole moment Q (Stone, IAEA, INDC(NDS)-0833, 2021). A site's number counts its element's sites in the structure's order.", "The gradients are those of the magnetic state, whose order, uneven filling of the orbitals or slight distortion can give a site a gradient or an asymmetry that the structure's symmetry forbids. Where it makes a site's atoms differ, the largest is given. An NQR line leaves out the hyperfine field of that order, which would split it.", "The remaining notes are on the crystal's structure and ground state.", "In our tests on oxides, the gap in r²SCAN with a U missed measured ones by 0.5 eV on average, and was about as often too wide as too narrow.", "r²SCAN+U can choose the wrong magnetic order, or give one to a crystal that really has none."], "values": {"sites": {"Ba": {"Vzz_1e21_V_per_m2": 13.5, "asymmetry": 0.62, "isotope": "137Ba", "quadrupole_coupling_size_MHz": 76.9, "highest_NQR_line_MHz": 40.9}, "Fe": {"Vzz_1e21_V_per_m2": -2.34, "asymmetry": 0.0}, "O1": {"Vzz_1e21_V_per_m2": 1.79, "asymmetry": 0.0, "isotope": "17O", "quadrupole_coupling_size_MHz": 1.11, "highest_NQR_line_MHz": 0.333}, "O2": {"Vzz_1e21_V_per_m2": 4.29, "asymmetry": 0.09, "isotope": "17O", "quadrupole_coupling_size_MHz": 2.66, "highest_NQR_line_MHz": 0.795}, "Br": {"Vzz_1e21_V_per_m2": -6.57, "asymmetry": 0.0, "Vzz_axis": "along ⟨111⟩ (towards a neighbouring O)", "isotope": "79Br", "quadrupole_coupling_size_MHz": 49.0, "highest_NQR_line_MHz": 24.5}}}, "structure": {"cell": {"a": 10.095}, "sites": [["Ba", "12b", 0.4039, 0, 0.25], ["Fe", "8a", 0.095, 0.095, 0.095], ["O", "8a", 0.4896, 0.4896, 0.4896], ["O", "12b", 0.1367, 0, 0.25], ["Br", "8a", 0.3087, 0.3087, 0.3087]], "relaxed_in": "r²SCAN+U (U = 2.5 eV on Fe)", "starting_structure": "a measured one from the Crystallography Open Database"}, "ground_state": {"method": "r²SCAN+U", "program": "dft", "energy_above_hull_meV_per_atom": 0, "magnetic_order": "antiferromagnetic"}, "notes_on_the_results": {"notes": ["Among the atoms of Br, Vzz lies along 4 different directions.", "By Löwdin's projections, Br's p orbital along the axis of Vzz holds 1.82 electrons, and the two across it 1.80 each on average. These counts move charge from anions to cations, so they compare only between sites with like neighbours, and to about 0.03 electron. In our tests an imbalance of under 0.2 electron followed the gradient poorly."]}, "run_times": {"this_property": ["r²SCAN+U single point with electric field gradients (48 atoms, 54 k-points, spin-polarised): 1.8 min on 16 vCPUs (AMD EPYC).", "r²SCAN+U single point (48 atoms, 54 k-points, spin-polarised): 3.3 min on 16 vCPUs (AMD EPYC).", "Together these used 82 vCPU-minutes."]}}